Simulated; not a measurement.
{"formula": "GaGeS", "space_group": "R-3m", "property": "orbital make-up of the electronic states", "method": {"name": "r²SCAN+rVV10, with Löwdin's projections of the states", "program": "our DFT code", "known_error": "In our tests on 61 crystals, our DFT code and VASP agreed within 0.05 eV on a centre and 1 point on a share nine times in ten, but another choice of orbitals often changes a share by 10 to 60% of itself, and typically moves a centre by 0.1 eV, or by 0.3 for an early metal's d and 0.7 for a metal's p."}, "notes": ["Our DFT code projects the states on free atoms' orbitals, made orthogonal by Löwdin's method, and our own script averages over energy, so counts and shares are approximate.", "A shell's centre is the mean energy of the middle 80% of its filled states, over all its element's atoms, and its marks are the means around their 10% and 90% points. Its count includes its share of the bonds, so a formally empty shell has one too.", "Energies are from the valence-band top, and states are counted down to −17 eV. A shell may have gaps between its marks, so its centre is a mean and needn't be a level. Weight in a distant band can pull a mark far out, and the centre too.", "The shares of the highest filled and the lowest empty state are means over any states that are degenerate with them. Those within 0.3 eV can differ, since a flatter band nearby can outweigh that state.", "The rest of the states lies in shells that aren't named, such as most elements' outer s, or in no orbital, as between the atoms."], "caution": "The crystal's structure or ground state is in some doubt; see the notes after the results.", "structure": {"cell": {"a": 3.765, "c": 32.453}, "sites": [["Ga", "6c", 0, 0, 0.2447], ["Ge", "6c", 0, 0, 0.3192], ["S", "6c", 0, 0, 0.1185]], "relaxed_in": "r²SCAN+rVV10", "starting_structure": "a calculated one from the Alexandria database"}, "values": {"filled_shells": {"Ga 4s": {"electrons_per_atom": 1.1, "centre_eV": -7.83, "lower_mark_eV": -13.8, "upper_mark_eV": -3.7}, "Ga 4p": {"electrons_per_atom": 1.7, "centre_eV": null, "lower_mark_eV": null, "upper_mark_eV": -2.7}, "Ge 4s": {"electrons_per_atom": 1.2, "centre_eV": -9.34, "lower_mark_eV": -12.2, "upper_mark_eV": -4.8}, "Ge 4p": {"electrons_per_atom": 2.8, "centre_eV": -3.67, "lower_mark_eV": null, "upper_mark_eV": -1.2}, "S 3p": {"electrons_per_atom": 4.5, "centre_eV": -4.23, "lower_mark_eV": -7.2, "upper_mark_eV": -2.3}}, "shares_within_0.3_eV_of_the_valence_band_top_percent": {"Ge 4p": 94, "Ga 4p": 2, "S 3p": 2, "the rest": 1}, "shares_within_0.3_eV_of_the_conduction_band_bottom_percent": {"Ga 4s": 46, "S 3p": 13, "Ga 4p": 13, "Ge 4s": 3, "Ge 4p": 2, "the rest": 23}, "shares_of_the_highest_filled_state_percent": {"Ge 4p": 95, "Ga 4p": 2, "S 3p": 1, "the rest": 1}, "shares_of_the_lowest_empty_state_percent": {"Ga 4s": 48, "Ga 4p": 14, "S 3p": 7, "Ge 4s": 4, "Ge 4p": 1, "the rest": 26}}, "ground_state": {"method": "r²SCAN+rVV10", "program": "our DFT code", "energy_above_hull_meV_per_atom": 50, "magnetic_order": "none"}, "notes_on_the_results": {"notes": ["Part of Ga 4p lies far down, among the s bands, which pull its lower mark down to −14.1 eV, and can pull its centre too, which comes out at −6.39 eV, so neither is given as a value.", "Part of Ge 4p lies far down, among the s bands, which pull its lower mark down to −9.0 eV, so that isn't given as a value.", "The remaining notes are on the crystal's structure and ground state.", "In r²SCAN+rVV10, a gap as narrow as this crystal's is often half the real one, or less."]}, "run_times": {"this_property": ["Our DFT code, r²SCAN+rVV10 single point with density of states (6 atoms, 9×9×9 k-mesh, 17×17×17 k-mesh for the density of states): 14 s on 16 vCPUs (AMD EPYC)."]}}